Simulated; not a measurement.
{"formula": "RbNa3Ag2Bi2", "space_group": "Pm", "property": "refractive index and optical absorption", "method": {"name": "r²SCAN with spin–orbit coupling, by independent particles, with the shift that would give HSE06's gap without the coupling, and without excitons, local fields or phonons", "program": "dft", "known_error": "In our tests it missed 15 measured gaps of compounds of Tl, Pb or Bi by 0.4 eV on average, mostly too low, and eight refractive indices were 4% too high."}, "notes": ["Each transition is smeared by 0.1 eV, which limits how well an onset is placed.", "The remaining notes are on the crystal's structure and ground state.", "The ground state's two gaps alone don't show whether spin–orbit coupling has inverted the bands.", "With spin–orbit coupling a gap in r²SCAN+rVV10 is usually too narrow, unless the bands are inverted, so it needn't be nearer the real one than the gap without."], "caution": "Some of these results are doubtful; see the notes after them.", "structure": {"cell": {"a": 5.986, "b": 5.823, "c": 7.026, "beta": 101.28}, "sites": [["Rb", "1a", 0, 0, 0], ["Na", "1a", 0.3923, 0, 0.6638], ["Na", "1b", 0.1109, 0.5, 0.3458], ["Na", "1b", 0.7502, 0.5, 0.6671], ["Ag", "2c", 0.5666, 0.2531, 0.1901], ["Bi", "1a", 0.8462, 0, 0.4789], ["Bi", "1b", 0.3161, 0.5, 0.8808]], "relaxed_in": "r²SCAN+rVV10", "starting_structure": "a calculated one from the Open Quantum Materials Database"}, "values": {"refractive_index_at_long_wavelengths": 3.55, "electronic_permittivity": 12.6, "refractive_index_at_589_nm": 3.63, "refractive_index_at_589_nm_by_polarisation": {"along b": 3.41, "at 20° from a": 3.0, "at 31° from c": 4.38}, "birefringence_at_long_wavelengths": 0.873, "birefringence_at_589_nm": 1.379, "abbe_number": null, "onset_of_direct_absorption_at_1_per_μm_eV": 0.66, "onset_above_band_gap_eV": 0.21, "onset_of_direct_absorption_at_10_per_μm_eV": 1.24, "direct_absorption_at_589_nm_per_μm": 42, "efficiency_of_an_ideal_solar_cell_0.5_μm_thick_by_direct_absorption_percent": 10.8}, "ground_state": {"method": "r²SCAN+rVV10", "program": "dft", "energy_above_hull_meV_per_atom": 54, "magnetic_order": "none"}, "notes_on_the_results": {"notes": ["Every transition is moved up by 0.04 eV, which without the coupling would make the least direct gap 0.86 eV, as in HSE06. The coupling narrows r²SCAN's least direct gap by 0.40 eV, to 0.41 eV, which the shift makes 0.45 eV. It narrows r²SCAN's band gap by 0.20 eV, and the same change turns the 0.65 eV in HSE06 into 0.45 eV.", "Some polarisation reaches 1 per μm at 0.63 eV, and at 0.89 eV all of them do, a spread of 0.26 eV. The first polarisation lies along b and the last at 21° from c, 90° apart.", "Up to 7 eV, the mean ε₂, smoothed by 0.1 eV, has a peak of 15 at 2.3 eV.", "Light of 589 nm lies above the direct gap, so the index there is the real part of a complex one, which we haven't tested and which can change fast with the wavelength. The mean index doesn't rise from 656 nm to 486, where it is 3.75 and 2.80, so it has no Abbe number.", "Sunlight (AM1.5G) offers 66.8 mA/cm² above the band gap of 0.45 eV, of which a film 500 nm thick on a mirror, with no reflection at its front, absorbs 59.9. With only the radiative loss of a perfect absorber with that gap, a film's efficiency would be 10.8%.", "Without the coupling, by the same functional and shift, absorption would reach 1 per μm at 1.02 eV, which is 0.37 eV above its band gap of 0.65 eV; the spread between polarisations would be 0.31 eV; at 589 nm the absorption would be 44 per μm and the index 3.86; a film's efficiency would be 16.4%.", "The coupling could be strong enough here to have inverted the bands, which this crystal's symmetry wouldn't show. If it has, this isn't an ordinary insulator's spectrum.", "The remaining notes are on the crystal's structure and ground state.", "At its size, the gap in r²SCAN+rVV10 is typically 20 to 40% too narrow, by our tests, and can be under half the real one."]}, "run_times": {"this_property": ["r²SCAN single point, 2 runs (8 atoms): 8 s (40 k-points) and 16 s (160 k-points) on 4 vCPUs (Intel Xeon).", "r²SCAN single point with band energies (8 atoms, 90 k-points, bands at 171 k-points): 18 s on 16 vCPUs (Intel Xeon).", "r²SCAN single point with band energies, 2 runs (8 atoms, 90 k-points): 17 s (bands at 10 k-points) and 22 s (bands at 20 k-points) on 4 vCPUs (Intel Xeon).", "HSE06 single point with band energies (8 atoms, 80 k-points, bands at 5 k-points): 37 s on 16 vCPUs (Intel Xeon).", "r²SCAN+SOC single point with band energies (8 atoms, 60 k-points, with a search for the band edges over many further k-points): 19 s on 16 vCPUs (Intel Xeon).", "r²SCAN+SOC ground state and band symmetries (8 atoms, 144 k-points): 2.0 min on 16 vCPUs (Intel Xeon).", "r²SCAN+SOC single point with independent-particle optics (8 atoms, 200 k-points, 1,600-point k-mesh for the optics, 190 bands): 8.2 min on 16 vCPUs (Intel Xeon).", "r²SCAN single point with independent-particle optics (8 atoms, 200 k-points, 1,600-point k-mesh for the optics, 95 bands): 2.0 min on 16 vCPUs (Intel Xeon).", "r²SCAN single point with independent-particle optics (8 atoms, 120 k-points, 60-point k-mesh for the optics, 95 bands, k·p interpolation between the k-points): 46 s on 4 vCPUs (Intel Xeon).", "Together these used 3.7 vCPU-hours."]}}